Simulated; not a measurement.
{"formula": "PrPt2", "space_group": "Fd-3m", "property": "Seebeck coefficient against doping and temperature", "of": {"carriers": "electrons"}, "method": {"name": "Boltzmann equation at a constant relaxation time, on HSE06's bands without spin–orbit coupling", "program": "Our DFT code and BoltzTraP2 26.3.1", "known_error": "In our tests on five undoped semimetals at 300 K, it had the wrong sign in two, and missed the measured coefficients by 8 to 79 μV/K, while it gave another, Fe₂VAl, a false gap of about 1 eV. In later tests with our DFT code on ScAs and WSi₂, whose bands overlap by over 1 eV, it had the right signs, and missed their small coefficients by up to 7 μV/K. Our only test on a doped crystal whose bands overlap by over 0.1 eV in r²SCAN was Cu₃SbSe₄, which is really a semiconductor, and there it missed measured coefficients by up to 370 μV/K. Those tests were with spin–orbit coupling. Our tests had bands that were fitted to HSE06's levels at fewer k-points."}, "notes": ["Each mass is that of one parabolic band with as many electrons and the same conductivity or Seebeck coefficient. Those are of the electrons alone, and count the undoped crystal's own among them.", "While one sign of carrier conducts, the coefficient depends on how the relaxation time changes with energy, and not on its length. The second set of values has scattering in proportion to the density of states, which in doped crystals missed measurements by more, nearly always falling short, and sometimes had the wrong sign. Among undoped semimetals it had the measured sign in CoSi, NbP, NbAs, TaAs and ScAs, but on r²SCAN's bands not in Fe₂VAl.", "Doping only moves the Fermi level in the static crystal's bands, which is crude at 10²¹ per cm³. Phonon drag and polarons are left out, and whether the crystal can be so doped or so heated isn't calculated.", "The remaining notes are on the crystal's structure and ground state.", "Pr is calculated as trivalent, with its 4f electrons held in the core, so their moment and levels are left out. Its PAW file is pslibrary's, regenerated with an added f projector that was set by agreement with VASP.", "The ground state's values with spin–orbit coupling are our DFT code's without it, plus the changes that VASP finds in r²SCAN, since our DFT code can't add it with our PAW files that hold 4f electrons in the core."], "caution": "Some of these results are doubtful; see the notes after them.", "structure": {"origin_choice": 2, "cell": {"a": 7.79}, "sites": [["Pr", "8a", 0.125, 0.125, 0.125], ["Pt", "16d", 0.5, 0.5, 0.5]], "relaxed_in": "r²SCAN", "starting_structure": "a measured one from the Crystallography Open Database"}, "values": {"net_doping_per_cm3": [1e+18, 1e+19, 1e+20, 1e+21], "seebeck_coefficient_microvolt_per_K": {"300 K": [6, 6, 6, 4], "600 K": [16, 16, 15, 10], "900 K": [24, 24, 23, 17]}, "seebeck_coefficient_with_scattering_by_density_of_states_microvolt_per_K": {"300 K": [7, 7, 8, 12], "600 K": [10, 10, 11, 20], "900 K": [12, 12, 13, 24]}, "conductivity_over_relaxation_time_1e18_per_ohm_m_s": {"300 K": [250, 250, 250, 240], "600 K": [260, 260, 260, 240], "900 K": [270, 270, 270, 250]}, "undoped_seebeck_coefficient_microvolt_per_K": {"300 K": 6, "600 K": 16, "900 K": 24}, "undoped_seebeck_coefficient_with_scattering_by_density_of_states_microvolt_per_K": {"300 K": 7, "600 K": 10, "900 K": 12}, "undoped_conductivity_over_relaxation_time_1e18_per_ohm_m_s": {"300 K": 250, "600 K": 260, "900 K": 270}, "undoped_carriers_of_each_sign_per_cm3": {"300 K": 1.4e+21, "600 K": 1.4e+21, "900 K": 1.6e+21}, "fermi_level_above_the_conduction_band_bottom_eV": {"300 K": [0.46, 0.46, 0.47, 0.55], "600 K": [0.46, 0.46, 0.47, 0.55], "900 K": [0.47, 0.47, 0.47, 0.54]}, "conductivity_mass_in_electron_masses": {"300 K": [0.38, 0.38, 0.38, 0.43], "600 K": [0.4, 0.4, 0.4, 0.44], "900 K": [0.42, 0.42, 0.43, 0.47]}, "seebeck_mass_in_electron_masses": {"300 K": [0.84, 0.84, 0.83, 0.83], "600 K": [0.74, 0.74, 0.75, 0.8], "900 K": [0.73, 0.73, 0.74, 0.8]}, "overlap_of_these_bands_eV": 0.95}, "ground_state": {"method": "r²SCAN", "program": "our DFT code", "energy_above_hull_meV_per_atom": 0, "magnetic_order_without_4f_moments": "none"}, "notes_on_the_results": {"notes": ["HSE06's levels were calculated at every k-point. A rough fit to them, from r²SCAN's bands, served only to choose the first of those k-points.", "The bands have an overlap of 0.95 eV, against an overlap of 0.81 eV in r²SCAN. A narrow gap or an overlap can change much with the method, and these results with it. The 4f electrons of Pr are held in the core. That leaves out their moments, which would scatter the carriers, and their levels, which may lie in the gap and trap them.", "Within 0.3 eV of their bottom, the conduction bands have minima at a point near k = (0.27, 0.13, 0) (24 valleys). Here k is in the reciprocal axes of the conventional cell. Valleys with a barrier of under 15 meV between them count as one. Where two bands cross, the interpolation can make the crossing look like a valley.", "These bands leave out spin–orbit coupling, which our DFT code can't give with the PAW files that we made to hold 4f in the core. It would change the coefficient wherever it splits or moves a band's edge. In VASP's r²SCAN, the bands have an overlap of 0.72 eV with it, and an overlap of 0.81 eV without.", "The sums count the calculated bands' states within 1.2 eV of the band edges, with BoltzTraP2's limit on the Fermi function's argument (fd._FD_XMAX) set to 60. For the second set, our script finds the mean squared velocity at each energy in bins of 0.005 meV, on up to eight randomly shifted k-meshes.", "BoltzTraP2 interpolated the bands from 601 k-points that symmetry leaves distinct, and misses further points in and around the overlap by about 3 meV. As a check, the sums were repeated with those further points in the interpolation, and on a coarser mesh of the interpolated bands, each time with other random shifts. That changes the given tables of Seebeck coefficients and conductivities by 1% or less, with a coefficient's size taken as at least 86 μV/K and at most 500.", "If the real crystal has a gap, even HSE06 may leave it too narrow or closed, since the structure was relaxed without one, which can move the bonds that set it.", "The undoped crystal's own electrons and holes change the coefficient by 10 μV/K or more up to 10²¹ per cm³ at 300 K, up to 10²¹ at 600 K and up to 10²¹ at 900 K, and the second set's often at heavier doping and lower temperature too. Those values, of which some even have their sign reversed, hang on the overlap, and on giving electrons and holes the same relaxation time.", "The undoped values hang on the overlap, and the coefficient above all on the assumption that electrons and holes have the same relaxation time.", "No doping that was calculated gives the coefficient the carriers' own sign, so they have no power factor."]}, "run_times": {"this_property": ["Our DFT code, r²SCAN single point with band energies, 7 runs (6 atoms, 432 k-points): from 6 s (bands at 20 k-points) to 20 s (bands at 249 k-points) on 4 vCPUs (Intel Xeon), summing to 78 s.", "Gaussian-process model of a hybrid's correction to the bands, 5 runs: 2 to 3 s each on 4 vCPUs (AMD EPYC), summing to 11 s.", "Our DFT code, HSE06 single point with band energies, 8 runs (6 atoms, 4×4×4 k-mesh, light settings): from 90 s (bands at 20 k-points) to 34 min (bands at 316 k-points) on 16 vCPUs, summing to 94 min.", "BoltzTraP2, band interpolation and Boltzmann transport, 3 runs (6 atoms, 10 bands): from 43 s to 91 s (both of those: 601 irreducible k-points) on 4 vCPUs (AMD EPYC), summing to 3.0 min.", "BoltzTraP2, band interpolation and search for valleys (6 atoms, 10 bands, 601 irreducible k-points): 25 s on 4 vCPUs (AMD EPYC).", "Together these used 25 vCPU-hours."]}}